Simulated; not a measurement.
{"formula": "Cu3PtO6", "space_group": "R3", "property": "electronic permittivity and Born charges", "method": {"name": "HSE06 perturbation theory, with the ions held, on the structure from r²SCAN, in its magnetic order and averaged over that order's domains", "program": "dft", "known_error": "In our tests of HSE06 on 15 magnetic insulators, beside four in which it gave no value or didn't finish, the electronic permittivity was typically 6% from the measured one, and no crystal's mean error was much over 10%, except in two compounds of Eu, whose values were 20 and 51% too high."}, "notes": ["HSE06, or a U, can also open a gap in a crystal that is really a metal, and an insulator's response then doesn't apply to it.", "The indices and the reflectance, at normal incidence, hold well below the gap and above the vibrations, and the polarisability is by Clausius and Mossotti's relation. A single permittivity is a mean over directions, and the single index and the reflectance follow from the mean electronic permittivity. The principal indices are listed lowest first, and the birefringence is their spread.", "Tensors have x along a and y in the plane of a and b, and a Born tensor is that of the atom at its site's listed position, with a row for each direction of the field. An element's sites are numbered in the structure's order.", "The structure's stability wasn't tested in HSE06.", "The remaining notes are on the crystal's structure and ground state.", "Without a U, r²SCAN can turn an insulating oxide or halide with moments into a metal.", "r²SCAN can give a metal moments that are too large, or that the real one lacks, and can choose the wrong order."], "caution": "Some of these results are doubtful; see the notes after them.", "structure": {"cell": {"a": 5.047, "c": 13.603}, "sites": [["Cu", "3a", 0, 0, 0], ["Cu", "3a", 0, 0, 0.2007], ["Cu", "3a", 0, 0, 0.4927], ["Pt", "3a", 0, 0, 0.6919], ["O", "9b", 0.0071, 0.6993, 0.5967], ["O", "9b", 0.0285, 0.3613, 0.7627]], "relaxed_in": "r²SCAN", "starting_structure": "a calculated one from the Alexandria database"}, "values": {"electronic_permittivity": 16.3, "refractive_index": 4.03, "principal_refractive_indices": [4.017, 4.017, 4.065], "birefringence": 0.048, "reflectance_below_the_gap": 0.363, "electronic_polarisability_Å3_per_formula_unit": 20.0, "electronic_permittivity_tensor": [[16.1, 0, 0], [0, 16.1, 0], [0, 0, 16.5]], "born_charges_e": [{"site": "Cu1", "mean": 3.62, "tensor": [[3.68, 1.14, 0], [-1.14, 3.68, 0], [0, 0, 3.5]]}, {"site": "Cu2", "mean": 2.77, "tensor": [[2.76, -0.34, 0], [0.34, 2.76, 0], [0, 0, 2.79]]}, {"site": "Cu3", "mean": 3.26, "tensor": [[2.67, -1.03, 0], [1.03, 2.67, 0], [0, 0, 4.45]]}, {"site": "Pt", "mean": 2.46, "tensor": [[2.46, 0.22, 0], [-0.22, 2.46, 0], [0, 0, 2.47]]}, {"site": "O1", "mean": -2.16, "tensor": [[-2.23, 0.94, -0.94], [1.05, -2.01, -0.17], [-0.98, -0.13, -2.23]]}, {"site": "O2", "mean": -1.88, "tensor": [[-1.54, -0.06, 1.33], [-0.18, -1.92, 0.04], [1.36, -0.34, -2.17]]}]}, "ground_state": {"method": "r²SCAN", "program": "dft", "energy_above_hull_meV_per_atom": 52, "magnetic_order": "antiferromagnetic"}, "notes_on_the_results": {"notes": ["The crystal has no gap in r²SCAN, and a separate run found one of 0.52 eV in HSE06. That gap is without spin–orbit coupling, which could narrow or close it.", "Where the gap without exact exchange is narrow or closed, as it is here, HSE06's electronic permittivity can be far off.", "The remaining notes are on the crystal's structure and ground state.", "In its magnetic order, a distortion strains the crystal by up to 1.5% and shifts atoms by up to 0.04 Å, which is averaged out in the structure that is given."]}, "run_times": {"this_property": ["HSE06 single point (20 atoms, 48 k-points, spin-polarised): 2.4 min on 16 vCPUs (Intel Xeon).", "HSE06 DFPT permittivity and Born charges with their ground state (20 atoms, 48 k-points, further k-points of its own for the field's response, spin-polarised): 32 min on 32 vCPUs (Intel Xeon).", "Together these used 17 vCPU-hours."]}}